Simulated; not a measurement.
{"formula": "LiCa2BiSe4", "space_group": "P2/m", "property": "electric field gradients and quadrupole couplings", "method": {"name": "r²SCAN+rVV10", "program": "dft", "known_error": "In our tests on 74 crystals, 83 quadrupole couplings of various elements lay typically 10% from the measured ones, and within 25% four times in five, though small ones can be far off."}, "notes": ["The gradients are for atoms at rest. Vzz is the tensor's principal value of largest size. A coupling is the size of eQVzz/h, for the isotope's tabulated quadrupole moment Q (Stone, IAEA, INDC(NDS)-0833, 2021, and for Bi arXiv:2503.19488). A site's number counts its element's sites in the structure's order. The gradients are calculated with harder PAW data than usual, which can change the gradients at elements other than Bi by about a tenth.", "Spin–orbit coupling is left out, which can move the gradients at and beside Bi. In our tests it moved some heavy elements' by next to nothing, and Bi's in Bi₂Se₃ by over half.", "The remaining notes are on the crystal's structure and ground state.", "Without spin–orbit coupling, the gap in r²SCAN+rVV10 of a compound of Pb, Bi or Po can be far wider than the real one, as it is in PbTe and Bi₂Te₃.", "With spin–orbit coupling a gap in r²SCAN+rVV10 is usually too narrow, so it needn't be nearer the real one than the gap without."], "structure": {"cell": {"a": 7.136, "b": 4.157, "c": 7.141, "beta": 108.86}, "sites": [["Li", "1a", 0, 0, 0], ["Ca", "1f", 0, 0.5, 0.5], ["Ca", "1g", 0.5, 0, 0.5], ["Bi", "1e", 0.5, 0.5, 0], ["Se", "2m", 0.245, 0, 0.756], ["Se", "2n", 0.2469, 0.5, 0.2469]], "relaxed_in": "r²SCAN+rVV10", "starting_structure": "a calculated one from the Alexandria database"}, "values": {"sites": {"Li": {"Vzz_1e21_V_per_m2": 0.014, "asymmetry": 0.37, "isotope": "7Li", "quadrupole_coupling_size_MHz": 0.014, "highest_NQR_line_MHz": 0.007}, "Ca1": {"Vzz_1e21_V_per_m2": -1.08, "asymmetry": 0.01, "isotope": "43Ca", "quadrupole_coupling_size_MHz": 1.06, "highest_NQR_line_MHz": 0.228}, "Ca2": {"Vzz_1e21_V_per_m2": 0.88, "asymmetry": 0.06, "isotope": "43Ca", "quadrupole_coupling_size_MHz": 0.868, "highest_NQR_line_MHz": 0.186}, "Bi": {"Vzz_1e21_V_per_m2": -18.4, "asymmetry": 0.2, "Vzz_axis": "towards a neighbouring Se", "isotope": "209Bi", "quadrupole_coupling_size_MHz": 187, "highest_NQR_line_MHz": 31.1}, "Se1": {"Vzz_1e21_V_per_m2": -14.9, "asymmetry": 0.03}, "Se2": {"Vzz_1e21_V_per_m2": 14.4, "asymmetry": 0.02}}}, "ground_state": {"method": "r²SCAN+rVV10", "program": "dft", "energy_above_hull_meV_per_atom": 49, "magnetic_order": "none"}, "notes_on_the_results": {"notes": ["By Löwdin's projections, Bi's p orbital along the axis of Vzz holds 0.77 electrons, and the two across it 0.71 each on average. These counts move charge from anions to cations, so they compare only between sites with like neighbours, and to about 0.03 electron. In our tests an imbalance of under 0.2 electron followed the gradient poorly."]}, "run_times": {"this_property": ["r²SCAN+rVV10 single point with electric field gradients (8 atoms, 210 k-points, 800 eV cutoff): 83 s on 4 vCPUs (Intel Xeon).", "r²SCAN+rVV10 single point (8 atoms, 210 k-points): 58 s on 4 vCPUs (Intel Xeon).", "Together these used 9.4 vCPU-minutes."]}}